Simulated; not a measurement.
{"material": "amorphous SiO₂/largely crystalline HfO₂ with an oxide layer of 75% Ho and 25% Ti", "family": "dipole layers between amorphous silica and largely crystalline hafnia", "design": {"dopant": "Ti", "codopant": "Ho", "share": 75}, "added_cations_1e14_per_cm2": {"Ho": 5.44, "Ti": 1.81}, "method": "Learned potentials made this structure. NEP89 quenched the two films, and PET-MAD relaxed them, and then, with every mass set to 25 u, melted the middle of the stack at 5000 K, held it at 3200 K for 4.5 ps, cooled it to 1400 K in 9 ps and then to 100 K, and relaxed it. r²SCAN in our DFT code at 500 eV (PAW, Γ point, dipole correction) then relaxed it for up to 12 steps, towards 0.12 eV/Å. Atoms tagged 0 stayed where the potentials put them, and those tagged 2 moved as one body. The undoped stacks' and crystalline oxides' values were calculated beforehand in our DFT code, with the same PAW files. A threshold shift is the vacuum step of a blank, which is the same stack with a layer of HfO₂, less this stack's. The learned potential is poor for open 4f shells, so it melted Y in place of Ho, and only the DFT relaxation tells the two apart. There Ho is trivalent, with its 4f electrons held in the core, so their levels are left out of the gap.", "check_against_measurements": "This method missed its check: for six elements, differences between mean shifts were 0.32 V off, where 0.25 was allowed and predicting no change gives 0.44. That supports a large change's direction, and not its size. The other quantities are unchecked. No measured shift was compared for Ho. Measured with Ti alone, in other stacks: about +0.25 V for 1 nm of its oxide (Maeng et al., Applied Physics Letters 96, 082905, 2010).", "limits": "There is no silicon channel, gate metal or fixed charge, and the layer was put at the interface by hand. The potentials have no explicit long-range electrostatics. PET-MAD's energies favour large dipoles more than r²SCAN's do, so it probably exaggerates differences between layers. The slab's free faces can set its gap. The melt's height is fixed by an assumed volume for each oxide, which the added thickness mostly repeats.", "note": "This is one small glass. Its step scatters from glass to glass by 0.6 to 1.2 V, depending on the layer, so only the mean of many is a prediction. A state's shares are as our DFT code divides it among the atoms, and another division would give other shares.", "caution": "Some of these results are doubtful; see the notes after them.", "zero_of_the_shifts": "The blank only adds HfO₂ to HfO₂, which should shift nothing, yet its vacuum step lies 0.26 ± 0.05 V from that of the stack with no layer, for an unknown cause. So the zero of these shifts is unsure by about that much, and those from the blank were mostly more negative than the measured ones. This layer's mean shift is negative from the blank and positive from the stack with no layer, so the calculation doesn't show which way it moves a threshold.", "threshold_shift_of_all_cells_V": {"mean": -0.199, "standard_error": 0.074, "cells": 127, "mean_from_the_stack_with_no_layer": 0.061}, "r2SCAN": {"vacuum_step_hafnia_less_silica_eV": -0.69, "slab_gap_eV": 3.801, "highest_filled_state_shares": {"O": 0.93, "Si": 0.0, "Hf": 0.05, "Ho": 0.02, "Ti": 0.0}, "lowest_empty_state_shares": {"O": 0.21, "Si": 0.02, "Hf": 0.02, "Ho": 0.01, "Ti": 0.74}, "threshold_shift_V": -0.899, "largest_force_left_eV_per_angstrom": 0.09, "dopants": {"Ho": {"effective_coordination_number": 5.07, "oxygen_bond_angstrom": 2.236, "share_of_its_oxygens_on_Si": 0.22, "share_of_its_oxygens_on_Hf": 0.78}, "Ti": {"effective_coordination_number": 3.89, "oxygen_bond_angstrom": 1.851, "share_of_its_oxygens_on_Si": 0.44, "share_of_its_oxygens_on_Hf": 0.33}}, "Si_O_Si_bridges": 42, "oxygens_on_one_Si": 12, "O_O_bonds": 0}, "structure_from_the_learned_potentials": {"cell_angstrom": [10.5, 10.5, 29.0], "elements": "O Si O O Si O O O O O O O Si Si O O Si Si O O Si O O O O O O Si Si O Si Si O Si Si Si O Si O O O Si Si O O O O O Si Si O O Si Si O O O O O O Si O O O O Si O O O O Si O O O O Hf O O Hf O O O O O O O Hf O O O O O O Hf O O O O Hf O O O Hf Hf O O Hf Hf O O O O O O O O Hf O Hf O Hf Hf O Hf O Hf O Hf O Hf Hf O Hf O O Hf O Hf Hf O O Hf O Hf O O O O O O Ho O Ti O Ho O Ho Ho O O O Ho Ti Ho O", "tags": "111010100010011100000100100111111011000101011111000100100001010010110010122222112211112221212122112212111122211111121222122221212111212122211211111111111111111111111", "positions_angstrom": [[2.57, 5.136, 10.444], [1.83, 1.671, 12.86], [8.072, 0.841, 9.414], [10.174, 3.996, 5.229], [3.468, 5.62, 11.722], [6.128, 1.006, 5.707], [6.665, 4.365, 11.018], [4.032, 7.667, 8.33], [0.287, 7.834, 7.545], [8.171, 8.088, 7.895], [7.302, 1.906, 15.814], [9.475, 1.37, 5.62], [5.433, 10.312, 6.602], [3.107, 3.921, 9.477], [9.685, 9.103, 9.846], [9.008, 10.411, 11.84], [9.619, 8.668, 8.295], [2.504, 10.096, 6.863], [2.319, 4.42, 5.608], [2.261, 8.677, 6.061], [0.765, 8.012, 6.001], [7.042, 6.853, 10.025], [1.303, 0.606, 6.49], [10.314, 9.224, 5.39], [0.499, 5.478, 17.91], [5.412, 8.695, 6.284], [7.575, 3.194, 5.531], [1.445, 7.762, 11.591], [3.388, 9.846, 12.034], [4.336, 3.53, 10.418], [6.486, 5.978, 11.283], [5.673, 3.057, 11.199], [10.195, 3.945, 9.814], [4.936, 7.294, 7.026], [7.583, 3.497, 16.015], [0.618, 2.686, 10.306], [6.409, 2.52, 7.834], [6.594, 1.3, 8.895], [6.242, 6.45, 7.474], [1.988, 2.759, 9.446], [8.523, 5.543, 8.453], [9.261, 0.164, 10.26], [10.264, 0.127, 6.274], [5.99, 1.728, 10.324], [0.006, 1.215, 10.118], [1.006, 2.825, 11.923], [8.619, 7.105, 16.633], [7.029, 6.448, 12.722], [9.132, 2.937, 5.938], [0.816, 5.0, 5.862], [6.099, 10.469, 8.084], [10.448, 7.706, 12.146], [6.217, 2.586, 6.208], [9.75, 4.507, 8.327], [1.816, 9.266, 12.177], [9.269, 3.171, 7.542], [0.504, 5.069, 7.46], [4.152, 6.164, 6.15], [0.719, 6.55, 5.297], [3.907, 9.309, 10.576], [3.755, 4.588, 6.38], [4.859, 6.387, 11.274], [2.544, 9.824, 8.455], [3.454, 4.271, 7.944], [0.646, 0.748, 13.446], [7.463, 6.754, 8.466], [3.969, 4.924, 13.085], [5.505, 2.729, 12.754], [3.888, 0.28, 6.46], [4.923, 3.544, 5.882], [3.125, 8.6, 9.333], [9.679, 10.195, 7.737], [2.508, 9.32, 18.704], [2.634, 2.465, 21.751], [10.408, 2.457, 21.945], [4.038, 7.706, 22.241], [2.666, 0.708, 23.702], [7.917, 0.709, 23.702], [6.87, 8.021, 16.914], [4.48, 1.847, 15.71], [10.402, 5.953, 21.95], [7.912, 4.208, 23.716], [1.33, 3.968, 19.866], [3.03, 6.013, 17.962], [5.676, 2.695, 18.141], [4.31, 7.536, 20.184], [9.284, 4.204, 22.241], [2.662, 4.205, 23.711], [0.227, 0.702, 23.76], [3.0, 2.864, 17.775], [2.625, 5.951, 21.754], [5.933, 6.605, 17.974], [7.875, 5.951, 21.755], [6.459, 6.724, 19.925], [7.884, 2.467, 21.755], [10.408, 9.452, 21.942], [9.068, 3.901, 20.048], [6.33, 8.821, 19.416], [1.375, 2.456, 23.333], [7.914, 7.704, 23.706], [0.847, 7.481, 19.805], [5.473, 7.711, 23.771], [1.958, 5.987, 16.121], [0.85, 9.863, 19.766], [3.32, 7.296, 15.36], [6.347, 4.761, 19.677], [4.038, 4.208, 22.24], [6.626, 2.459, 23.338], [5.154, 9.456, 21.949], [7.094, 1.034, 19.097], [9.482, 0.46, 20.226], [0.472, 5.681, 14.704], [10.018, 9.348, 18.404], [3.797, 4.3, 20.09], [8.595, 4.187, 14.938], [0.223, 7.705, 23.766], [4.64, 3.43, 14.452], [5.478, 0.708, 23.763], [9.29, 7.702, 22.238], [5.47, 4.208, 23.77], [8.125, 9.814, 19.262], [4.043, 0.71, 22.237], [2.662, 7.704, 23.708], [6.622, 5.957, 23.341], [5.159, 2.46, 21.948], [7.329, 3.069, 19.517], [5.151, 5.959, 21.954], [4.393, 9.443, 19.393], [2.632, 9.455, 21.752], [2.075, 5.793, 19.668], [10.1, 7.282, 18.105], [8.4, 7.496, 19.492], [1.374, 9.452, 23.333], [2.42, 2.616, 14.053], [7.884, 9.455, 21.754], [2.822, 2.478, 19.686], [0.22, 4.203, 23.767], [9.294, 0.704, 22.236], [6.624, 9.456, 23.335], [4.034, 0.782, 20.133], [1.031, 7.75, 16.716], [1.37, 5.952, 23.337], [0.757, 3.072, 16.237], [6.072, 1.039, 17.121], [6.529, 7.694, 15.053], [1.991, 0.58, 16.161], [4.816, 9.791, 17.391], [4.302, 9.265, 13.186], [2.516, 6.797, 12.342], [8.197, 3.583, 17.571], [4.743, 4.616, 17.741], [3.37, 4.45, 15.732], [2.501, 2.225, 16.12], [7.522, 9.881, 17.251], [4.853, 7.276, 13.768], [1.255, 1.264, 19.317], [8.716, 6.806, 14.382], [0.111, 3.652, 14.339], [1.874, 7.783, 10.01], [6.104, 4.242, 15.724], [3.045, 0.946, 12.066], [2.717, 9.138, 16.514], [10.241, 9.587, 12.934], [10.418, 3.373, 18.362], [9.403, 8.889, 14.251]]}, "structure_after_r2SCAN": {"cell_angstrom": [10.5, 10.5, 29.0], "elements": "O Si O O Si O O O O O O O Si Si O O Si Si O O Si O O O O O O Si Si O Si Si O Si Si Si O Si O O O Si Si O O O O O Si Si O O Si Si O O O O O O Si O O O O Si O O O O Si O O O O Hf O O Hf O O O O O O O Hf O O O O O O Hf O O O O Hf O O O Hf Hf O O Hf Hf O O O O O O O O Hf O Hf O Hf Hf O Hf O Hf O Hf O Hf Hf O Hf O O Hf O Hf Hf O O Hf O Hf O O O O O O Ho O Ti O Ho O Ho Ho O O O Ho Ti Ho O", "tags": "111010100010011100000100100111111011000101011111000100100001010010110010122222112211112221212122112212111122211111121222122221212111212122211211111111111111111111111", "positions_angstrom": [[2.508, 5.123, 10.365], [1.729, 1.687, 12.789], [8.073, 0.855, 9.376], [10.174, 3.996, 5.229], [3.398, 5.658, 11.617], [6.128, 1.006, 5.707], [6.547, 4.384, 10.89], [4.032, 7.667, 8.33], [0.287, 7.834, 7.545], [8.171, 8.088, 7.895], [7.175, 2.059, 15.548], [9.475, 1.37, 5.62], [5.433, 10.312, 6.602], [3.043, 3.884, 9.442], [9.678, 9.107, 9.841], [8.913, 10.429, 11.807], [9.619, 8.668, 8.295], [2.504, 10.096, 6.863], [2.319, 4.42, 5.608], [2.261, 8.677, 6.061], [0.765, 8.012, 6.001], [7.023, 6.881, 10.008], [1.303, 0.606, 6.49], [10.314, 9.224, 5.39], [0.378, 5.599, 17.673], [5.412, 8.695, 6.284], [7.575, 3.194, 5.531], [1.371, 7.782, 11.526], [3.304, 9.887, 11.991], [4.23, 3.423, 10.388], [6.393, 5.985, 11.212], [5.606, 3.052, 11.147], [10.15, 3.951, 9.809], [4.936, 7.294, 7.026], [7.466, 3.636, 15.809], [0.563, 2.673, 10.255], [6.409, 2.52, 7.834], [6.594, 1.3, 8.895], [6.242, 6.45, 7.474], [1.906, 2.745, 9.36], [8.523, 5.543, 8.453], [9.229, 0.162, 10.245], [10.264, 0.127, 6.274], [5.978, 1.715, 10.312], [-0.016, 1.193, 10.084], [0.915, 2.846, 11.86], [8.422, 7.267, 16.508], [6.915, 6.415, 12.662], [9.132, 2.937, 5.938], [0.816, 5.0, 5.862], [6.099, 10.469, 8.084], [10.371, 7.718, 12.053], [6.217, 2.586, 6.208], [9.75, 4.507, 8.327], [1.745, 9.278, 12.104], [9.269, 3.171, 7.542], [0.504, 5.069, 7.46], [4.152, 6.164, 6.15], [0.719, 6.55, 5.297], [3.874, 9.309, 10.568], [3.755, 4.588, 6.38], [4.776, 6.433, 11.143], [2.544, 9.824, 8.455], [3.454, 4.271, 7.944], [0.573, 0.734, 13.356], [7.463, 6.754, 8.466], [3.936, 4.944, 12.94], [5.482, 2.747, 12.702], [3.888, 0.28, 6.46], [4.923, 3.544, 5.882], [3.111, 8.59, 9.323], [9.679, 10.195, 7.737], [2.431, 9.48, 18.423], [2.466, 2.618, 21.448], [10.24, 2.61, 21.643], [3.87, 7.86, 21.938], [2.498, 0.861, 23.399], [7.75, 0.862, 23.4], [6.636, 8.221, 16.714], [4.37, 1.901, 15.544], [10.234, 6.107, 21.647], [7.744, 4.361, 23.414], [1.176, 4.084, 19.606], [2.926, 6.158, 17.722], [5.595, 2.828, 17.865], [4.2, 7.689, 19.898], [9.117, 4.357, 21.939], [2.494, 4.359, 23.409], [0.059, 0.855, 23.458], [2.935, 3.018, 17.528], [2.457, 6.104, 21.451], [5.863, 6.68, 17.737], [7.707, 6.104, 21.453], [6.376, 6.836, 19.69], [7.717, 2.62, 21.453], [10.241, 9.605, 21.639], [8.916, 4.059, 19.776], [6.241, 8.886, 19.049], [1.208, 2.609, 23.031], [7.747, 7.858, 23.404], [0.77, 7.653, 19.519], [5.305, 7.864, 23.468], [1.851, 6.081, 15.919], [0.746, 9.994, 19.476], [3.221, 7.37, 15.153], [6.201, 4.865, 19.446], [3.87, 4.361, 21.938], [6.459, 2.613, 23.035], [4.986, 9.609, 21.646], [6.897, 1.118, 18.883], [9.356, 0.637, 19.92], [0.339, 5.757, 14.535], [9.909, 9.483, 18.13], [3.646, 4.446, 19.79], [8.486, 4.344, 14.749], [0.055, 7.858, 23.463], [4.578, 3.504, 14.342], [5.31, 0.861, 23.461], [9.122, 7.856, 21.935], [5.303, 4.361, 23.467], [8.023, 9.945, 18.991], [3.876, 0.863, 21.934], [2.495, 7.858, 23.406], [6.454, 6.11, 23.038], [4.991, 2.614, 21.646], [7.184, 3.175, 19.275], [4.983, 6.112, 21.652], [4.307, 9.573, 19.121], [2.464, 9.608, 21.45], [1.924, 5.908, 19.392], [9.988, 7.427, 17.857], [8.367, 7.672, 19.414], [1.207, 9.605, 23.031], [2.316, 2.68, 13.931], [7.716, 9.608, 21.451], [2.66, 2.599, 19.404], [0.053, 4.356, 23.465], [9.127, 0.857, 21.933], [6.457, 9.61, 23.033], [3.886, 0.919, 19.832], [0.932, 7.867, 16.478], [1.203, 6.105, 23.035], [0.625, 3.163, 16.036], [5.968, 1.16, 16.856], [6.399, 7.792, 14.859], [1.894, 0.646, 15.938], [4.76, 9.805, 17.089], [4.191, 9.335, 13.172], [2.444, 6.812, 12.268], [8.099, 3.685, 17.34], [4.632, 4.756, 17.569], [3.268, 4.559, 15.535], [2.358, 2.306, 15.938], [7.442, 10.048, 16.98], [4.748, 7.324, 13.633], [1.112, 1.405, 18.966], [8.534, 6.823, 14.325], [-0.014, 3.76, 14.157], [1.839, 7.778, 9.954], [6.003, 4.401, 15.557], [2.947, 0.979, 11.982], [2.636, 9.217, 16.267], [10.154, 9.576, 12.876], [10.272, 3.494, 18.132], [9.307, 8.88, 14.173]]}, "notes_on_the_results": {"known_limit": "Where our DFT code holds a lanthanide's 4f shell in the core, it uses pslibrary's PAW files with an added f projector. That projector was set by agreement with VASP, so a repeat in VASP isn't wholly independent. "}, "run_times": ["melt and quench of 2 cells with the learned potential PET-MAD, 64 runs (165 atoms): 2,099 to 6,058 s each on 4 vCPUs (AMD EPYC, Intel Xeon).", "r²SCAN relaxation in our DFT code, 128 runs (165 atoms): 140 to 911 s each on 16 vCPUs (AMD EPYC, Intel Xeon).", "HSE06 single point in our DFT code, 4 runs (165 atoms): 481 to 736 s each on 16 vCPUs (AMD EPYC)."]}